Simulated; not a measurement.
{"formula": "MnCu3Au12", "space_group": "P4/mmm", "property": "relaxed structure and formation energy", "method": {"name": "r²SCAN", "program": "our DFT code", "known_error": "On magnetic metals in our tests, it missed measured formation enthalpies by 0.08 eV per atom and volumes by 2% on average. Its competing phases and elements may have used any of our builds. Put on one zero, their energies agreed within 0.13 meV per atom in nine of ten, but about one magnetic run in fifty ended in another state."}, "notes": ["A learned potential took the relaxation's first steps, and DFT finished it. No distortion of lower symmetry was looked for, except any that an order of spins or orbitals brings, so the crystal may be unstable against one.", "The values with spin–orbit coupling rest on a further run, with no atom moved and the spins started along c. All the others leave it out. In our tests on six compounds, our DFT code and VASP differed by 0.01 eV per atom on average in the coupling's effect on the formation energy.", "The hull is built from a list of measured and predicted phases of these elements, in the same method. Most of those were relaxed by a learned potential and then loosely by DFT, which in a few left the potential's cell as it was.", "In our tests the cohesive energies of 22 transition metals missed by 0.4 eV per atom on average, and a compound carries its elements' errors in proportion.", "The states at the Fermi level are averaged over about 0.1 eV.", "A label such as Cu1 counts that element's sites, in the structure's order.", "The formation energy is relative to antiferromagnetic δ-Mn (lower in r²SCAN than its usual form), fcc Cu and fcc Au.", "Our list of phases has no other structure of this formula, so none was compared.", "r²SCAN can give a metal moments that are too large, or that the real one lacks, and can choose the wrong order."], "caution": "Some of these results are doubtful; see the notes after them.", "structure": {"cell": {"a": 4.039, "c": 16.034}, "sites": [["Mn", "1a", 0, 0, 0], ["Cu", "1b", 0, 0, 0.5], ["Cu", "2g", 0, 0, 0.2538], ["Au", "1c", 0.5, 0.5, 0], ["Au", "1d", 0.5, 0.5, 0.5], ["Au", "2h", 0.5, 0.5, 0.2524], ["Au", "4i", 0, 0.5, 0.1281], ["Au", "4i", 0, 0.5, 0.3764]], "relaxed_in": "r²SCAN", "before_relaxation": {"source": "a calculated one from the Alexandria database", "space_group": "P4/mmm", "cell": {"a": 4.095, "c": 16.15}, "sites": [["Mn", "1a", 0, 0, 0], ["Cu", "1b", 0, 0, 0.5], ["Cu", "2g", 0, 0, 0.2532], ["Au", "1c", 0.5, 0.5, 0], ["Au", "1d", 0.5, 0.5, 0.5], ["Au", "2h", 0.5, 0.5, 0.2519], ["Au", "4i", 0, 0.5, 0.1273], ["Au", "4i", 0, 0.5, 0.3762]]}}, "values": {"formation_energy_eV_per_atom": -0.065, "energy_above_hull_meV_per_atom": 24, "cohesive_energy_eV_per_atom": 3.56, "band_gap_eV": 0.0, "states_at_fermi_level_per_eV_per_atom": 0.3, "unenhanced_sommerfeld_coefficient_mJ_per_K2_per_mol_of_atoms": 0.71, "density_g_per_cm3": 16.56, "volume_Å3_per_atom": 16.35, "magnetic_order": "antiferromagnetic", "kind_of_order_is_decided_in_this_method": true, "net_moment_μB_per_formula_unit": 0.0, "formation_energy_with_spin_orbit_eV_per_atom": -0.077, "band_gap_with_spin_orbit_eV": 0.0, "states_at_fermi_level_with_spin_orbit_per_eV_per_atom": 0.32, "dimensions_of_bonding": 3, "is_polar": false, "nearest_neighbours_Å": {"Cu–Au": 2.82, "Au–Au": 2.83, "Mn–Au": 2.86}, "neighbours": {"Mn": "12 Au (4 at 2.86 and 8 at 2.88 Å) [cuboctahedron]", "Cu1 and Cu2": "12 Au at 2.82 to 2.86 Å [cuboctahedron]", "Au1": "4 Mn at 2.86 Å and 8 Au at 2.88 Å [cuboctahedron]", "Au2 and Au3": "8 Au at 2.83 to 2.84 Å and 4 Cu at 2.86 Å [cuboctahedron]", "Au4": "8 Au (2 at 2.84, 4 at 2.86 and 2 at 2.88 Å), 2 Cu at 2.85 Å and 2 Mn at 2.88 Å [cuboctahedron]", "Au5": "4 Cu (2 at 2.82 and 2 at 2.83 Å) and 8 Au (4 at 2.83 and 4 at 2.86 Å) [cuboctahedron]"}, "shortest_distances_of_other_pairs_Å": {"Cu–Cu": 3.95}, "lowest_mixture_of_other_formulas": [{"formula": "CuAu2", "space_group": "I4/mmm", "share_of_atoms": 0.562, "formation_energy_eV_per_atom": -0.046, "structure_is_from": "Alexandria"}, {"formula": "MnAu4", "space_group": "I4/m", "share_of_atoms": 0.312, "formation_energy_eV_per_atom": -0.199, "structure_is_from": "the Materials Project"}, {"formula": "Au", "share_of_atoms": 0.125}], "energy_above_that_mixture_meV_per_atom": 24}, "notes_on_the_results": {"notes": ["In its magnetic order, a distortion strains the crystal by up to 0.6%, which is averaged out in the structure that is given."]}, "run_times": {"relaxation_and_ground_state": ["The learned potential PET-OMat, first guess at the structure, which DFT may not use (16 atoms): 8 s on 4 vCPUs (Intel Xeon).", "Our DFT code, r²SCAN single point (16 atoms, 32 k-points, spin-polarised): 25 s on 4 vCPUs (Intel Xeon).", "Our DFT code, r²SCAN single point, 11 runs (spin-polarised): from 18 s (16 atoms, 196 k-points, light settings) to 62 s (32 atoms, 288 k-points) on 16 vCPUs, summing to 7.0 min.", "Our DFT code, r²SCAN relaxation, 3 runs (spin-polarised): from 14 s (16 atoms, 243 k-points, 6 steps) to 5.2 min (32 atoms, 288 k-points, 6 steps) on 16 vCPUs, summing to 6.7 min.", "Our DFT code, r²SCAN single point (32 atoms, 288 k-points, spin-polarised): 11 min on 32 vCPUs (Intel Xeon).", "Our DFT code, r²SCAN relaxation (32 atoms, 288 k-points, spin-polarised, 7 steps): 58 min on 32 vCPUs (Intel Xeon).", "Our DFT code, r²SCAN single point with band energies (32 atoms, 288 k-points, bands at 112 k-points, spin-polarised): 4.0 min on 16 vCPUs (Intel Xeon).", "Our DFT code, r²SCAN single point with density of states (32 atoms, 49 k-points, 392-point k-mesh for the density of states, spin-polarised): 3.3 min on 16 vCPUs (Intel Xeon).", "Our DFT code, r²SCAN+SOC single point with density of states (32 atoms, 49 k-points, 392-point k-mesh for the density of states): 3.4 min on 16 vCPUs (AMD EPYC).", "Together these used 43 vCPU-hours."]}}